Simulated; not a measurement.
{"formula": "Rh5Ir2Pt5", "space_group": "C2/m", "property": "plasma frequency and Fermi velocity", "method": {"name": "r²SCAN", "program": "The DFT code and BoltzTraP2 26.3.1", "known_error": "In our tests on 28 metals, its plasma frequencies missed the measured ones by 13% in the median and were mostly too high, most of all in the magnets Fe and FeSn, at 1.7 and 2.6 times the measured."}, "caution": "Some of these results are doubtful; see the notes after them.", "values": {"plasma_frequency_eV": null, "rms_fermi_velocity_1e5_m_per_s": null, "resistivity_times_mean_free_path_1e-16_ohm_m2": null}, "structure": {"cell": {"a": 11.614, "b": 3.858, "c": 8.653, "beta": 116.66}, "sites": [["Rh", "2a", 0, 0, 0], ["Rh", "4i", 0.1666, 0, 0.499], ["Rh", "4i", 0.2526, 0, 0.2535], ["Ir", "4i", 0.0835, 0, 0.7467], ["Pt", "2d", 0, 0.5, 0.5], ["Pt", "4i", 0.333, 0, 0.9992], ["Pt", "4i", 0.4154, 0, 0.7483]], "relaxed_in": "r²SCAN", "starting_structure": "a calculated one from the Alexandria database"}, "ground_state": {"method": "r²SCAN", "program": "dft", "energy_above_hull_meV_per_atom": 50, "magnetic_order": "none"}, "notes_on_the_results": {"notes": ["The sums over the Fermi surface are at 300 K, without spin–orbit coupling. The plasma frequency is Drude's, unscreened. All electrons are taken to have one mean free path λ, which isn't calculated. Correlations that make electrons heavier are left out. The figures below failed a check, so they are only a guide, and aren't given as values.", "The plasma frequency is 6.87 eV along b, 6.52 at 17° from [10−1] and 6.13 at 2° from [101], with a root mean square of 6.52. The root-mean-square velocity is 3.98 × 10⁵ m/s. On their own k-mesh, these sums have 1.48 states per eV and atom at the Fermi level.", "The resistivity times λ is 4.59 × 10⁻¹⁶ Ω m² along b, 5.10 at 2° from [10−1] and 5.57 at 16° from [101], with a harmonic mean of 5.05.", "These figures aren't quite converged: between the two densest k-meshes that were used, the lowest, the middle and the highest plasma frequency differ by 0.15, 0.24 and 0.25 eV, and their root mean square by 3%.", "These figures fail our check of the slopes at some points, where the interpolated ones are about 7% too shallow."]}, "run_times": {"this_property": ["r²SCAN single point with band energies, 40 runs (12 atoms, 240 k-points): from 14 s to 68 s (both of those: bands at 320 k-points) on 16 vCPUs, summing to 24 min.", "BoltzTraP2, band interpolation and Boltzmann transport, 4 runs (12 atoms, 14 bands): from 5 s (124 irreducible k-points) to 30 s (2,378 irreducible k-points) on 4 vCPUs (AMD EPYC), summing to 51 s.", "BoltzTraP2, band interpolation and Boltzmann transport, 2 runs (12 atoms, 14 bands): 2.5 min (6,860 irreducible k-points) and 21 min (15,062 irreducible k-points) on 32 vCPUs.", "Together these used 19 vCPU-hours."]}}